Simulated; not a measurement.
{"formula": "K4BaBr6", "space_group": "Cmcm", "property": "electronic permittivity and Born charges", "method": {"name": "HSE06 perturbation theory, with the ions held, on the structure from r²SCAN+rVV10", "program": "dft", "known_error": "In our tests of HSE06 on 19 crystals without moments, the electronic permittivity was typically 2% from the measured one, and at worst 35% too low."}, "notes": ["The indices and the reflectance, at normal incidence, hold well below the gap and above the vibrations, and the polarisability is by Clausius and Mossotti's relation. A single permittivity is a mean over directions, and the single index and the reflectance follow from the mean electronic permittivity. The principal indices are listed lowest first, and the birefringence is their spread.", "Tensors have x along a and y in the plane of a and b, and a Born tensor is that of the atom at its site's listed position, with a row for each direction of the field. An element's sites are numbered in the structure's order.", "The structure's stability wasn't tested in HSE06.", "The remaining notes are on the crystal's structure and ground state.", "The gap of a halide in r²SCAN+rVV10 is typically 25 to 35% too narrow, by our tests."], "structure": {"cell": {"a": 4.545, "b": 15.218, "c": 22.602}, "sites": [["K", "8f", 0, 0.0876, 0.1299], ["K", "8f", 0, 0.3577, 0.0388], ["Ba", "4c", 0, 0.8373, 0.25], ["Br", "4a", 0, 0, 0], ["Br", "4c", 0, 0.1906, 0.25], ["Br", "8f", 0, 0.2683, 0.5956], ["Br", "8f", 0, 0.4416, 0.1682]], "relaxed_in": "r²SCAN+rVV10", "starting_structure": "a calculated one from the Alexandria database"}, "values": {"electronic_permittivity": 2.64, "refractive_index": 1.62, "principal_refractive_indices": [1.612, 1.621, 1.638], "birefringence": 0.026, "reflectance_below_the_gap": 0.057, "electronic_polarisability_Å3_per_formula_unit": 32.9, "electronic_permittivity_tensor": [[2.68, 0, 0], [0, 2.6, 0], [0, 0, 2.63]], "born_charges_e": [{"site": "K1", "mean": 1.14, "tensor": [[1.1, 0, 0], [0, 1.25, 0.07], [0, 0.01, 1.07]]}, {"site": "K2", "mean": 1.12, "tensor": [[1.1, 0, 0], [0, 1.07, -0.04], [0, -0.03, 1.2]]}, {"site": "Ba", "mean": 2.47, "tensor": [[2.96, 0, 0], [0, 2.17, 0], [0, 0, 2.26]]}, {"site": "Br1", "mean": -1.14, "tensor": [[-1.1, 0, 0], [0, -1.15, 0], [0, 0, -1.16]]}, {"site": "Br2", "mean": -1.17, "tensor": [[-1.32, 0, 0], [0, -1.29, 0], [0, 0, -0.9]]}, {"site": "Br3", "mean": -1.16, "tensor": [[-1.11, 0, 0], [0, -1.11, 0.07], [0, 0.05, -1.25]]}, {"site": "Br4", "mean": -1.19, "tensor": [[-1.37, 0, 0], [0, -1.08, 0.26], [0, 0.26, -1.13]]}]}, "ground_state": {"method": "r²SCAN+rVV10", "program": "dft", "energy_above_hull_meV_per_atom": 30, "magnetic_order": "none"}, "run_times": {"this_property": ["HSE06 single point (22 atoms, 12 k-points): 3.1 min on 16 vCPUs (Intel Xeon).", "HSE06 DFPT permittivity and Born charges with their ground state (22 atoms, 12 k-points): 1.8 h on 16 vCPUs (AMD EPYC).", "Together these used 29 vCPU-hours."]}}